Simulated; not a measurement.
{"formula": "C13H11N3O3S", "space_group": "C2", "property": "Bader charges", "method": {"name": "r²SCAN+rVV10, with Bader's analysis of the density", "program": "our DFT code", "known_error": "In our tests on over 100 crystals, our DFT code's and VASP's mean charges of an element differed by 0.01 e in the median, and by about 0.3 e at most, in perchlorates, where our DFT code's match a calculation with all the electrons."}, "notes": ["Sites are numbered by element in the order of the structure's list, and are given only where an element's atoms differ by 0.05 e or more.", "A Bader charge is not an oxidation state: in a salt it's usually smaller, and in an alloy it also counts how the atoms share the space.", "Our own script averages the atoms' charges, and gives any maximum of the density on a bond between two like atoms of a non-metal or metalloid to those atoms."], "caution": "The crystal's structure or ground state is in some doubt; see the notes after the results.", "structure": {"cell": {"a": 11.273, "b": 6.94, "c": 15.697, "beta": 100.71}, "sites": [["C", "4c", 0.0081, 0, 0.2467], ["C", "4c", 0.0358, 0.818, 0.7212], ["C", "4c", 0.085, 0.0071, 0.3971], ["C", "4c", 0.1018, 0.6943, 0.7779], ["C", "4c", 0.1176, 0.4632, 0.1085], ["C", "4c", 0.144, 0.4237, 0.6825], ["C", "4c", 0.1549, 0.5121, 0.7646], ["C", "4c", 0.1631, 1.0034, 0.0213], ["C", "4c", 0.1789, 0.2673, 0.412], ["C", "4c", 0.2004, 0.2514, 0.6731], ["C", "4c", 0.223, 0.418, 0.8379], ["C", "4c", 0.2205, 0.7405, 0.1727], ["C", "4c", 0.231, 0.6604, 0.2548], ["H", "4c", 0.0441, 0.4599, 0.145], ["H", "4c", 0.0861, 0.4137, 0.0426], ["H", "4c", 0.0906, 0.4899, 0.6257], ["H", "4c", 0.1157, 0.745, 0.8445], ["H", "4c", 0.0872, 0.0149, 0.055], ["H", "4c", 0.154, 0.8742, 0.9813], ["H", "4c", 0.1689, 0.1297, 0.9814], ["H", "4c", 0.1903, 0.3696, 0.1407], ["H", "4c", 0.1911, 0.1853, 0.6096], ["H", "4c", 0.1878, 0.5243, 0.2631], ["H", "4c", 0.2325, 0.3866, 0.4425], ["O", "4c", 0.009, 0.0625, 0.8265], ["O", "4c", 0.1604, 0.6546, 0.1001], ["O", "4c", 0.2249, 0.4993, 0.9163], ["N", "4c", 0.0767, 0.0931, 0.3188], ["N", "4c", 0.1371, 0.263, 0.3277], ["N", "4c", 0.1495, 0.1121, 0.4584], ["S", "4c", 0.0095, 0.7902, 0.3924]], "relaxed_in": "r²SCAN+rVV10", "starting_structure": "a measured one from the Crystallography Open Database"}, "values": {"mean_charges_e": {"C": 0.4, "H": 0.08, "O": -1.17, "N": -0.95, "S": 0.29}, "charges_of_unlike_sites_e": {"C1": 1.5, "C2": -0.19, "C3": 0.92, "C4": 0.02, "C5": 0.46, "C6": -0.04, "C7": 0.03, "C8": 0.42, "C9": 1.03, "C10": -0.04, "C11": 0.6, "C12": 0.55, "C13": -0.05, "H1": 0.06, "H2": 0.05, "H3": 0.03, "H4": 0.12, "H5": 0.07, "H6": 0.05, "H7": 0.07, "H8": 0.04, "H9": 0.09, "H10": 0.12, "H11": 0.15, "N1": -0.93, "N2": -0.71, "N3": -1.22}, "mean_basin_volumes_Å3": {"C": 9.0, "H": 6.0, "O": 15.1, "N": 14.0, "S": 25.5}}, "ground_state": {"method": "r²SCAN+rVV10", "program": "our DFT code", "energy_above_hull_meV_per_atom": 310, "magnetic_order": "none"}, "notes_on_the_results": {"notes": ["The remaining notes are on the crystal's structure and ground state.", "Its volume ends 6% smaller than in the measured structure from which it began. The calculation leaves out thermal and zero-point expansion.", "In our tests on crystals of molecules, so narrow a gap in r²SCAN+rVV10 was typically 25 to 40% narrower than HSE06's, which may itself be too narrow."]}, "run_times": {"this_property": ["Our DFT code, r²SCAN+rVV10 single point with Bader charges (62 atoms, 72 k-points): 44 s on 16 vCPUs (AMD EPYC)."]}}